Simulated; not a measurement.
{"formula": "SrCuOSe", "space_group": "P6_3mc", "property": "magnetic ground state among collinear orders", "method": {"name": "r²SCAN", "program": "dft", "known_error": "On metals with no moment on V to Ni or in an f shell in our tests, it told rightly whether a magnet has a net moment or is an antiferromagnet in 4 of 7, gave moments to 7 of 18 that have no magnetic order, and made weak magnets' moments several times too large. Its competing phases and elements may have used any of our builds. Put on one zero, their energies agreed within 0.13 meV per atom in nine of ten, but about one magnetic run in fifty ended in another state."}, "notes": ["The moments are spins alone, and a site's is that within a sphere whose radius is about 0.4 of its atom's shortest bond.", "r²SCAN binds monovalent Cu in oxides too weakly against divalent Cu and the metal, by about 0.1 eV for each Cu atom in our test against measurement. So it makes Cu₂O unstable against CuO and Cu, though the real one is stable."], "caution": "Some of these results are doubtful; see the notes after them.", "structure": {"cell": {"a": 3.981, "c": 11.528}, "sites": [["Sr", "2b", "1/3", "2/3", 0], ["Cu", "2a", 0, 0, 0.2225], ["O", "2a", 0, 0, 0.058], ["Se", "2b", "1/3", "2/3", 0.2899]], "relaxed_in": "r²SCAN", "starting_structure": "a calculated one from the Alexandria database"}, "values": {"magnetic_order": "ferromagnetic", "kind_of_order_is_decided_in_this_method": false, "net_moment_μB_per_formula_unit": 0.54, "magnetisation_T": 0.08, "site_moments_μB": {"Cu": 0.26, "O": 0.11, "Se": 0.09}, "spin_polarisation_at_fermi_level_percent": -38, "list_of_orders": [{"order": "parallel spins", "energy_meV_per_magnetic_atom": 0}, {"order": "spins opposed in none of the Cu–Cu pairs at 3.98 Å and half at 5.76 Å", "energy_meV_per_magnetic_atom": 1.3}, {"order": "spins opposed in none of the Cu–Cu pairs at 3.98 Å and all at 5.76 Å", "energy_meV_per_magnetic_atom": 2.7}, {"order": "spins opposed in 2/3 of the Cu–Cu pairs at 3.98 Å and half at 5.76 Å", "energy_meV_per_magnetic_atom": 5.2}]}, "ground_state": {"method": "r²SCAN", "program": "dft", "energy_above_hull_meV_per_atom": 104}, "notes_on_the_results": {"notes": ["By their coarse meshes of k-points, the list's energies can be several meV off.", "The polarisation is averaged over about 0.1 eV, and is negative since it favours the minority spin.", "The magnetic order is undecided, since the lowest states are too close to rank with confidence. One of them has opposed spins and no net moment, and the values are for another. DFT often gives a metal weak moments that the real one lacks, so this one's may not be real.", "This is the lowest state found from 11 collinear starts. The list's distances and energies, per Cu, are from rougher runs with fewer k-points, on the structure relaxed from parallel spins. With the two compared states relaxed and with the full k-points, the best other state of short period (spins opposed in none of the pairs at 3.98 Å and all at 5.76 Å) lies 1.7 meV per Cu higher. An order that turns over less often, as with two layers up and two down, or unevenly, as with one spin in four, lies closer to parallel spins, at +0.8 meV per Cu with the full k-points, but isn't counted as the best other state. The list leaves out further states, from +5.2 up."]}}